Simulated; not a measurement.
{"formula": "SrMgCo(PO4)2", "space_group": "P-1", "property": "Bader charges", "method": {"name": "r²SCAN+U (U = 2.3 eV on Co), with Bader's analysis of the density", "program": "our DFT code", "known_error": "In our tests on over 100 crystals, our DFT code's and VASP's mean charges of an element differed by 0.01 e in the median, and by about 0.3 e at most, in perchlorates, where our DFT code's match a calculation with all the electrons."}, "notes": ["Sites are numbered by element in the order of the structure's list, and are given only where an element's atoms differ by 0.05 e or more.", "A Bader charge is not an oxidation state: in a salt it's usually smaller, and in an alloy it also counts how the atoms share the space.", "Our own script averages the atoms' charges, and gives any maximum of the density on a bond between two like atoms of a non-metal or metalloid to those atoms.", "The remaining notes are on the crystal's structure and ground state.", "In our tests on oxides, the gap in r²SCAN with a U missed measured ones by 0.5 eV on average, and was about as often too wide as too narrow.", "r²SCAN+U can choose the wrong magnetic order, or give one to a crystal that really has none."], "values": {"mean_charges_e": {"Sr": 1.71, "Mg": 1.78, "Co": 1.44, "P": 3.87, "O": -1.58}, "charges_of_unlike_sites_e": {"O1": -1.57, "O2": -1.54, "O3": -1.62, "O4": -1.55, "O5": -1.58, "O6": -1.61, "O7": -1.59, "O8": -1.61}, "mean_basin_volumes_Å3": {"Sr": 17.0, "Mg": 5.0, "Co": 9.2, "P": 2.8, "O": 14.6}}, "structure": {"cell": {"a": 5.5, "b": 6.748, "c": 9.223, "alpha": 110.5, "beta": 101.31, "gamma": 97.89}, "sites": [["Sr", "2i", 0.241, 0.199, 0.4428], ["Mg", "2i", 0.496, 0.4036, 0.1549], ["Co", "2i", 0.1348, 0.8503, 0.0568], ["P", "2i", 0.1101, 0.574, 0.2617], ["P", "2i", 0.3449, 0.0259, 0.8017], ["O", "2i", 0.1226, 0.4108, 0.0965], ["O", "2i", 0.1205, 0.9493, 0.8628], ["O", "2i", 0.1462, 0.4807, 0.7023], ["O", "2i", 0.1549, 0.8033, 0.2635], ["O", "2i", 0.2499, -0.0001, 0.6292], ["O", "2i", 0.3379, 0.5481, 0.3763], ["O", "2i", 0.4544, 0.1159, 0.1874], ["O", "2i", 0.4877, 0.2625, 0.9181]], "relaxed_in": "r²SCAN+U (U = 2.3 eV on Co)", "starting_structure": "a calculated one from the Materials Project"}, "ground_state": {"method": "r²SCAN+U", "program": "our DFT code", "energy_above_hull_meV_per_atom": 9, "magnetic_order": "antiferromagnetic"}, "run_times": {"this_property": ["Our DFT code, r²SCAN+U single point with Bader charges (52 atoms, 80 k-points, spin-polarised): 2.9 min on 16 vCPUs (AMD EPYC)."]}}